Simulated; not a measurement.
{"formula": "Sr2Sc2Ge2O", "space_group": "I4/mmm", "property": "Bader charges", "method": {"name": "r²SCAN, with Bader's analysis of the density", "program": "our DFT code", "known_error": "In our tests on over 100 crystals, our DFT code's and VASP's mean charges of an element differed by 0.01 e in the median, and by about 0.3 e at most, in perchlorates, where our DFT code's match a calculation with all the electrons."}, "notes": ["A Bader charge is not an oxidation state: in a salt it's usually smaller, and in an alloy it also counts how the atoms share the space.", "Our own script averages the atoms' charges, and gives any maximum of the density on a bond between two like atoms of a non-metal or metalloid to those atoms.", "Electrons between the atoms, as in an electride, count as an atom's unless the density has a maximum there."], "caution": "The crystal's structure or ground state is in some doubt; see the notes after the results.", "structure": {"cell": {"a": 4.396, "c": 16.364}, "sites": [["Sr", "4e", 0, 0, 0.1702], ["Sc", "4c", 0, 0.5, 0], ["Ge", "4e", 0, 0, 0.3827], ["O", "2a", 0, 0, 0]], "relaxed_in": "r²SCAN", "starting_structure": "a calculated one from the Alexandria database"}, "values": {"mean_charges_e": {"Sr": 1.34, "Sc": 1.61, "Ge": -2.2, "O": -1.5}, "mean_basin_volumes_Å3": {"Sr": 20.9, "Sc": 11.3, "Ge": 40.1, "O": 13.6}}, "ground_state": {"method": "r²SCAN", "program": "our DFT code", "energy_above_hull_meV_per_atom": 0, "magnetic_order": "none"}, "notes_on_the_results": {"notes": ["The remaining notes are on the crystal's structure and ground state.", "The ground state's bands, in r²SCAN, touch or overlap only slightly, and that functional can close a real gap."]}, "run_times": {"this_property": ["Our DFT code, r²SCAN single point with Bader charges (7 atoms, 512 k-points): 18 s on 4 vCPUs (AMD EPYC)."]}}